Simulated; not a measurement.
{"formula": "RhIn3", "space_group": "P4_2/mnm", "property": "surface energy and work function", "of": {"face": "(1 1 1)", "terminations": ["2 In, with Rh at 0.29 Å beneath it as cut", "In, with 2 In at 0.18 Å beneath it as cut"]}, "method": {"name": "r²SCAN on a slab", "program": "dft", "known_error": "In our r²SCAN tests, work functions were 0.2 eV too low on average and up to 0.7 (37 faces of 16 crystals), and five elements' mean surface energies within 21% of measurement; compounds' are untested."}, "notes": ["The surface stress is rough: in our test on one face of a metal, it went from 0.8 to 1.9 N/m with the mesh and the thickness.", "The cut breaks 15.0 In–In (3.01 to 3.25 Å), 10.4 Rh–In (2.65 to 2.78 Å) and 1.2 Rh–Rh (3.10 Å) bonds per nm², for the two new faces together.", "The slab's two sides differ, so its energy and stress are their means, and any pair of numbers is in the order of the terminations.", "The slab is bare and stoichiometric. A learned potential (PET-OMat) chose its cut and starting positions, from which r²SCAN relaxed it, with its middle held. A reconstruction may have been missed, and no other thickness was tried."], "caution": "Some of these results are doubtful; see the notes after them.", "structure": {"cell": {"a": 7.027, "c": 7.19}, "sites": [["Rh", "4f", 0.1562, 0.1562, 0], ["In", "4c", 0, 0.5, 0], ["In", "8j", 0.3484, 0.3484, 0.258]], "relaxed_in": "r²SCAN", "starting_structure": "a calculated one from the Materials Project", "slab": {"atoms": 48, "thickness_A": 12.3, "surface_cell": {"a": 9.94, "b": 10.05, "gamma": 60.4}}}, "values": {"mean_surface_energy_J_per_m2": 0.82, "work_function_eV": [4.32, 4.25], "mean_tensile_surface_stress_averaged_over_directions_N_per_m": 1.4, "outer_atoms_move_out_from_slab_middle_A": [{"In": -0.09}, {"In": 0.15}]}, "ground_state": {"method": "r²SCAN", "program": "dft", "energy_above_hull_meV_per_atom": 0, "magnetic_order": "none"}, "notes_on_the_results": {"notes": ["Relaxing moves In atoms by up to 1.0 Å, so the values are of a face that has rearranged, and may no longer end as it was cut.", "Another cut of this face gives 0.84 J/m².", "The remaining notes are on the crystal's structure and ground state.", "Learned potentials relaxed some other structures of this formula and put them higher, and DFT didn't calculate them, so one may still be lower."]}, "run_times": {"this_property": ["The learned potential PET-OMat, first guess at the structure, which DFT may not use (16 atoms): 9 s on 4 vCPUs (AMD EPYC).", "The learned potential PET-OMat, screening and relaxations of candidate slabs, 3 runs (at most 112 atoms): from 69 s (1 face) to 5.9 min (13 faces) on 16 vCPUs (AMD EPYC), summing to 8.7 min.", "r²SCAN relaxation in a fixed cell, 5 runs (cell with vacuum): from 2.8 min (32 atoms, 36 k-points, 5 steps) to 33 min (64 atoms, 18 k-points, 6 steps) on 16 vCPUs, summing to 1.8 h.", "r²SCAN single point, 9 runs: from 20 s (16 atoms, 640 k-points) to 7.0 min (64 atoms, 32 k-points, cell with vacuum) on 16 vCPUs, summing to 24 min.", "Together these used 38 vCPU-hours.", "These runs were for 5 cuts of its faces together."]}}